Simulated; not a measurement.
{"series": "A metal's adatom takes a ligand from the terrace and desorbs (the metal and its face: W on W(110); the element that it takes: Cl; the atoms of that element that it already has: 2; the atoms of that element on the cell's terrace: 1)", "what_changes": "its other ligands, which are O atoms", "about": "These values are gathered from the members' own records, and the series may have further members that aren't given here. A pair of members is compared in the methods that have both. The methods disagree on it if two put it in opposite orders, each by more than any stated margin, and it's otherwise too close to tell if one is within that margin. Signs are counted likewise. A percentage is null where the mean size is within the margin. Agreement between methods doesn't show that they're right.", "quantities": [{"quantity": "the barrier to the ligand's uptake, from the lowest earlier minimum, in eV", "methods_and_checks": ["Plane-wave PAW DFT on slabs in the DFT code, with no zero-point terms. A learned potential proposed the structures, r²SCAN+rVV10 converged them, and any other method is a single point on those. This sort of step hasn't been checked against measurements. In a related check of 14 measured bonds of H, O, Cl and I atoms to metals, r²SCAN+rVV10 overbound by a mean 12% (28% in the four with a halogen), where RPBE erred by 5%. RPBE has no dispersion term, so can put a state that dispersion binds, as it does a large adsorbed molecule, far too high. The methods' agreement is therefore also counted without it. Each member's path starts from just one arrangement. So a difference of several tenths of an eV, or as much as a barrier itself, may only reflect the side from which the ligand comes, or a missed path."], "members": [{"member": "0", "note": "Its own record lists a doubt.", "r²SCAN+rVV10": 1.25, "rev-vdW-DF2": 1.15, "RPBE": 0.9}, {"member": "1", "note": "Its own record lists a doubt. The barrier counts from before a move of 2.7 Å to the path's start, whose own saddle wasn't located. Its path ends 0.41 eV above the lowest adsorbed product found. ", "r²SCAN+rVV10": 1.14, "rev-vdW-DF2": 1.06, "RPBE": 1.19}], "agreement": {"margin": 0.03, "all methods but RPBE": {"on_each_member's_sign": {"agree": 2, "disagree": 0}, "on_each_pair's_order": {"agree": 1, "disagree": 0}}, "all methods": {"on_each_member's_sign": {"agree": 2, "disagree": 0}, "on_each_pair's_order": {"agree": 0, "disagree": 1}}, "rev-vdW-DF2 against r²SCAN+rVV10": {"on_each_member's_sign": {"agree": 2, "disagree": 0}, "on_each_pair's_order": {"agree": 1, "disagree": 0}, "mean_difference": -0.09, "mean_absolute_difference_as_percent_of_the_mean_size": 7.5, "mean_absolute_difference_in_changes_between_members_as_percent_of_their_mean_size": 18.2}, "RPBE against r²SCAN+rVV10": {"on_each_member's_sign": {"agree": 2, "disagree": 0}, "on_each_pair's_order": {"agree": 0, "disagree": 1}, "mean_difference": -0.15, "mean_absolute_difference_as_percent_of_the_mean_size": 16.7, "mean_absolute_difference_in_changes_between_members_as_percent_of_their_mean_size": 363.6}}}, {"quantity": "the reaction energy of the ligand's uptake, to the lowest adsorbed product found, in eV", "methods_and_checks": ["Plane-wave PAW DFT on slabs in the DFT code, with no zero-point terms. A learned potential proposed the structures, r²SCAN+rVV10 converged them, and any other method is a single point on those. This sort of step hasn't been checked against measurements. In a related check of 14 measured bonds of H, O, Cl and I atoms to metals, r²SCAN+rVV10 overbound by a mean 12% (28% in the four with a halogen), where RPBE erred by 5%. RPBE has no dispersion term, so can put a state that dispersion binds, as it does a large adsorbed molecule, far too high. The methods' agreement is therefore also counted without it."], "members": [{"member": "0", "note": "Its own record lists a doubt.", "r²SCAN+rVV10": 0.99, "rev-vdW-DF2": 0.91, "RPBE": 0.63}, {"member": "1", "note": "Its own record lists a doubt.", "r²SCAN+rVV10": 0.57, "rev-vdW-DF2": 0.44, "RPBE": 0.32}], "agreement": {"margin": 0.03, "all methods but RPBE": {"on_each_member's_sign": {"agree": 2, "disagree": 0}, "on_each_pair's_order": {"agree": 1, "disagree": 0}}, "all methods": {"on_each_member's_sign": {"agree": 2, "disagree": 0}, "on_each_pair's_order": {"agree": 1, "disagree": 0}}, "rev-vdW-DF2 against r²SCAN+rVV10": {"on_each_member's_sign": {"agree": 2, "disagree": 0}, "on_each_pair's_order": {"agree": 1, "disagree": 0}, "mean_difference": -0.105, "mean_absolute_difference_as_percent_of_the_mean_size": 13.5, "mean_absolute_difference_in_changes_between_members_as_percent_of_their_mean_size": 11.9}, "RPBE against r²SCAN+rVV10": {"on_each_member's_sign": {"agree": 2, "disagree": 0}, "on_each_pair's_order": {"agree": 1, "disagree": 0}, "mean_difference": -0.305, "mean_absolute_difference_as_percent_of_the_mean_size": 39.1, "mean_absolute_difference_in_changes_between_members_as_percent_of_their_mean_size": 26.2}}}, {"quantity": "the desorption energy of the lowest adsorbed product found, in eV", "methods_and_checks": ["Plane-wave PAW DFT on slabs in the DFT code, with no zero-point terms. A learned potential proposed the structures, r²SCAN+rVV10 converged them, and any other method is a single point on those. This sort of step hasn't been checked against measurements. In a related check of 14 measured bonds of H, O, Cl and I atoms to metals, r²SCAN+rVV10 overbound by a mean 12% (28% in the four with a halogen), where RPBE erred by 5%. RPBE has no dispersion term, so can put a state that dispersion binds, as it does a large adsorbed molecule, far too high. The methods' agreement is therefore also counted without it."], "members": [{"member": "0", "note": "Its own record lists a doubt.", "r²SCAN+rVV10": 5.78, "rev-vdW-DF2": 5.75, "RPBE": 4.19}, {"member": "1", "note": "Its own record lists a doubt.", "r²SCAN+rVV10": 5.41, "rev-vdW-DF2": 5.03, "RPBE": 3.38}], "agreement": {"margin": 0.03, "all methods but RPBE": {"on_each_member's_sign": {"agree": 2, "disagree": 0}, "on_each_pair's_order": {"agree": 1, "disagree": 0}}, "all methods": {"on_each_member's_sign": {"agree": 2, "disagree": 0}, "on_each_pair's_order": {"agree": 1, "disagree": 0}}, "rev-vdW-DF2 against r²SCAN+rVV10": {"on_each_member's_sign": {"agree": 2, "disagree": 0}, "on_each_pair's_order": {"agree": 1, "disagree": 0}, "mean_difference": -0.205, "mean_absolute_difference_as_percent_of_the_mean_size": 3.7, "mean_absolute_difference_in_changes_between_members_as_percent_of_their_mean_size": 94.6}, "RPBE against r²SCAN+rVV10": {"on_each_member's_sign": {"agree": 2, "disagree": 0}, "on_each_pair's_order": {"agree": 1, "disagree": 0}, "mean_difference": -1.81, "mean_absolute_difference_as_percent_of_the_mean_size": 32.4, "mean_absolute_difference_in_changes_between_members_as_percent_of_their_mean_size": 118.9}}}, {"quantity": "the reaction energy, to the product in the gas, in eV", "methods_and_checks": ["Plane-wave PAW DFT on slabs in the DFT code, with no zero-point terms. A learned potential proposed the structures, r²SCAN+rVV10 converged them, and any other method is a single point on those. This sort of step hasn't been checked against measurements. In a related check of 14 measured bonds of H, O, Cl and I atoms to metals, r²SCAN+rVV10 overbound by a mean 12% (28% in the four with a halogen), where RPBE erred by 5%. RPBE has no dispersion term, so can put a state that dispersion binds, as it does a large adsorbed molecule, far too high. The methods' agreement is therefore also counted without it."], "members": [{"member": "0", "note": "Its own record lists a doubt.", "r²SCAN+rVV10": 6.78, "rev-vdW-DF2": 6.65, "RPBE": 4.82}, {"member": "1", "note": "Its own record lists a doubt.", "r²SCAN+rVV10": 5.98, "rev-vdW-DF2": 5.47, "RPBE": 3.7}], "agreement": {"margin": 0.03, "all methods but RPBE": {"on_each_member's_sign": {"agree": 2, "disagree": 0}, "on_each_pair's_order": {"agree": 1, "disagree": 0}}, "all methods": {"on_each_member's_sign": {"agree": 2, "disagree": 0}, "on_each_pair's_order": {"agree": 1, "disagree": 0}}, "rev-vdW-DF2 against r²SCAN+rVV10": {"on_each_member's_sign": {"agree": 2, "disagree": 0}, "on_each_pair's_order": {"agree": 1, "disagree": 0}, "mean_difference": -0.32, "mean_absolute_difference_as_percent_of_the_mean_size": 5.0, "mean_absolute_difference_in_changes_between_members_as_percent_of_their_mean_size": 47.5}, "RPBE against r²SCAN+rVV10": {"on_each_member's_sign": {"agree": 2, "disagree": 0}, "on_each_pair's_order": {"agree": 1, "disagree": 0}, "mean_difference": -2.12, "mean_absolute_difference_as_percent_of_the_mean_size": 33.2, "mean_absolute_difference_in_changes_between_members_as_percent_of_their_mean_size": 40.0}}}]}